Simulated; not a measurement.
{"formula": "HfIrPt", "space_group": "Cmcm", "property": "optical response and colour of a metal", "method": {"name": "r²SCAN", "program": "dft", "known_error": "In our tests on 21 metals, its reflectance near 633 nm missed the measured one by 4 percentage points in the median, but by 19 to 28 in copper, TiN and AuAl₂, and in an earlier test by 38 in VN."}, "notes": ["The spectrum is that of independent particles, without local fields or spin–orbit coupling. The free electrons' damping isn't calculated, but taken as 0.1 eV. The transitions between bands are smeared by 0.1 eV, and their lifetimes, which would smooth peaks and dips, are left out.", "A reflectance is a flat surface's at normal incidence, and the colour is that of its mirror reflection in daylight. They and ε are means over polarisations. The film is free-standing and has that mean ε, and the sunlight is AM1.5G. The sphere is far smaller than the wavelength, and a value for a range is a mean over photon energy.", "The lowest plasmon is taken as the first energy at which ε₁ rises through zero with an ε₂ under 2, or under 5 if that zero is sharp. The strongest peak of energy loss can lie far higher. Over 8 eV ε₁ often grazes zero, so the plasmon can be many eV wide, and another zero could have counted. Its energy hasn't been tested against measurement."], "structure": {"cell": {"a": 3.845, "b": 12.807, "c": 3.989}, "sites": [["Hf", "4c", 0, 0.0942, 0.25], ["Ir", "4c", 0, 0.4193, 0.25], ["Pt", "4c", 0, 0.7473, 0.25]], "relaxed_in": "r²SCAN", "starting_structure": "a calculated one from the Alexandria database"}, "values": {"unscreened_plasma_energy_of_free_electrons_eV": 4.4, "least_unscreened_plasma_energy_over_polarisations_eV": 3.77, "polarisation_of_plasmon_and_onset": "along c", "lowest_plasmon_eV": 13.82, "interband_onset_eV": null, "reflectance_percent": {"450 nm": 51, "550 nm": 48, "633 nm": 49, "650 nm": 50}, "permittivity_at_633_nm": {"ε1": 6.6, "ε2": 19}, "interband_ε2": {"0.5 eV": 28, "0.75 eV": 20, "1 eV": 25, "1.25 eV": 32, "1.5 eV": 29, "2 eV": 19, "3 eV": 20, "5 eV": 15}, "colour_CIELAB": {"L*": 75, "a*": 2, "b*": -2, "C*": 3}, "sunlight_absorbed_by_an_opaque_piece_percent": 46, "daylight_through_a_10_nm_film_percent": 23, "width_of_hyperbolic_range_eV": 0.0, "absorption_of_a_small_sphere_in_water_um2_per_um3": {"400 to 700 nm": 10, "700 to 1350 nm": 4.3}, "mean_interband_ε2_from_800_to_2500_nm": 26}, "ground_state": {"method": "r²SCAN", "program": "dft", "energy_above_hull_meV_per_atom": 80, "magnetic_order": "none"}, "notes_on_the_results": {"notes": ["The free electrons' plasma energy is 4.40 eV (4.4 along a, 3.8 along b and 4.9 along c). The plasmon is given for light polarised along c, where the crystal conducts best. That polarisation's ε₁ first rises through zero at 0.87 eV, but with an ε₂ of 14 that is too damped to count as a plasmon. The lowest zero that is sharp, or has little loss, is the plasmon at 13.82 eV.", "Up to 8 eV, the mean ε₂ of the transitions between bands has a local peak of 35 at 1.4 eV. For light polarised along c, the ε₂ of the transitions between bands is already over 1 at 0.3 eV, the lowest energy that is looked at, so no onset is given. A clear window, in which it stays under 1 just above the plasmon, is looked for only where the plasmon lies under 5 eV.", "At 633 nm, depending on the polarisation, it reflects 48% along a, 50% along b and 49% along c, a contrast of 2 points.", "The absorption of a small sphere of it in water has no strong, clear peak between 0.5 and 5 eV, but rises to 36 μm² per μm³ by 5 eV. The sphere's plasmon needs ε₁ near −3.5 and a small ε₂.", "From 3.80 eV to 4.93 eV, ε₁ is negative for one polarisation and positive for another, and that is the widest of several such stretches. But to count as hyperbolic it has to be larger in size than ε₂ in both, and no such range is 0.05 eV wide. Within that stretch it comes nearest at 4.20 eV, where ε is 3.3 + 19i along a, 4.7 + 14i along b and −6.9 + 20i along c."]}, "run_times": {"this_property": ["r²SCAN single point with independent-particle optics (6 atoms, 648 k-points, 324-point k-mesh for the optics, 123 bands, k·p interpolation between the k-points): 2.2 min on 4 vCPUs (Intel Xeon)."]}}